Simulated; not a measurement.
{"formula": "ZnGeO3", "space_group": "R3c", "property": "point defect", "of": {"defect": "Ge on Zn's site"}, "method": {"name": "HSE06 supercell at one k-point, with the atoms held where r²SCAN left them after a search in PBEsol, and corrected for its size", "program": "VASP 6.6.1, with our DFT code for the band gap and the permittivities, and pydefect 0.10.1 for the correction"}, "notes": ["Charges from +2 to 0 were calculated, in a supercell of 80 atoms whose images lie 10.0 Å apart. There, at one mean-value k-point, away from Γ, VASP relaxed eleven defect structures with PBEsol, and then, with r²SCAN, the best at each charge that the defect held. A relaxation stops, often at its first step in the second functional, once it is predicted to gain under 4 meV more in the first or 8 meV in the second, and that gain is counted. One that runs out of steps may have up to 50 meV left. The size correction (after Kumagai and Oba) uses a static permittivity of 14 to 26 by axis.", "Only the nearest neighbours are listed, so longer bonds may be left out.", "The remaining notes are on the crystal's structure and ground state.", "The gap of an oxide of Zn, Cd, In or tetravalent Sn in r²SCAN is often half the real one."], "caution": "Some of these results are doubtful; see the notes after them.", "values": {"host_band_gap_eV": 3.68, "stable_charges": [2, 1, 0], "further_charges_may_be_stable": true, "transition_levels": [{"charges": "+2/+1", "above_valence_band_eV": 3.63, "below_conduction_band_eV": 0.05, "kind": "shallow donor"}, {"charges": "+1/0", "above_valence_band_eV": 3.67, "below_conduction_band_eV": 0.01, "kind": "shallow donor"}]}, "structure": {"cell": {"a": 5.016, "c": 13.051}, "sites": [["Zn", "6a", 0, 0, 0], ["Ge", "6a", 0, 0, 0.2238], ["O", "18b", 0.0542, 0.345, 0.2967]], "relaxed_in": "r²SCAN", "starting_structure": "a calculated one from the Open Quantum Materials Database"}, "ground_state": {"method": "r²SCAN", "program": "our DFT code", "energy_above_hull_meV_per_atom": 81, "magnetic_order": "none"}, "notes_on_the_results": {"notes": ["VASP then ran HSE06 on three of the defect's structures and on the perfect cell, with the atoms held. Those are the states that were stable in r²SCAN or might become so, and the hybrid hasn't tested any other charge. The valence-band top is the perfect cell's highest level, moved by r²SCAN's step from its k-point to the true top, and the gap of 3.7 eV is HSE06's by our DFT code.", "As the Fermi level rises through the gap, the defect's charge goes from +2 to +1, then 0. (+2/+1) is shallow: no deeper state of its electron was found, and a hydrogen-like model with a calculated band mass of 0.26 free-electron masses binds it by roughly 0.048 eV. (+1/0) is shallow: no deeper state of its electron was found, and a hydrogen-like model with a calculated band mass of 0.26 free-electron masses binds it by roughly 0.012 eV. No negative state was found to be stable in the gap.", "Counting from the valence-band top, the study from r²SCAN's energies, in the same gap, has (+2/+1) at 3.61 eV; (+1/0) not settled. That study's energy at a charge of +1 isn't plain r²SCAN's, whose self-interaction tends to spread a carrier. The trapped electron's energy is taken from its orbital, as calculated in the same structure without that carrier. Not all of that study's levels are settled.", "At a charge of +2, it has 6 O at 1.88 to 1.97 Å, where Zn had 6 O at 1.97 to 2.28 Å, and lies 0.3 Å off the site.", "No run was made at a negative charge, since the search stops where PBEsol shows no level of the defect's own for more electrons, so such a state isn't ruled out.", "A shallow level's depth isn't the hybrid's own, since the model takes its mass and permittivity from the study in r²SCAN. HSE06 often makes so wide a gap too narrow, by a few tenths of an eV or, in the widest, by over 2 eV, so levels may lie further from one edge or both than is given, and one just inside the true gap may be missed.", "The remaining notes are on the crystal's structure and ground state.", "Another structure of this formula, one from the Materials Project in space group R-3, lies 65 meV per atom below the crystal."], "on_the_method": {"known_error": "This sort of defect wasn't checked systematically, but donors' levels deeper than 0.1 eV were 0.3 eV from measured ones on average, and anion vacancies' 0.5 eV."}}, "run_times": {"this_property": ["Our DFT code, r²SCAN single point (10 atoms, 98 k-points): 5 s on 4 vCPUs (Intel Xeon 6975P-C).", "Our DFT code, HSE06 single point (10 atoms, 98 k-points): 15 s on 16 vCPUs (AMD EPYC).", "Our DFT code, r²SCAN single point with band energies (10 atoms, 6×6×6 k-mesh, bands at 4 k-points): 7 s on 4 vCPUs (AMD EPYC).", "Our DFT code, r²SCAN DFPT Γ-point phonons, permittivity and Born charges with their ground state (10 atoms, 162 k-points, further k-points of its own for the field's response): 2.2 min on 4 vCPUs (AMD EPYC 7R43).", "pydefect, finite-size charge corrections, 17 runs: 2 to 3 s each on 4 vCPUs, summing to 35 s.", "Its runs, timed or not, include those on the perfect crystal, and the semilocal search for the defect's structures."]}}